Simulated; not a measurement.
{"formula": "Ba3Sn2P4", "space_group": "P2_1/c", "property": "effective masses", "method": {"name": "r²SCAN+rVV10 without spin–orbit coupling or phonons, as the bare bands' conductivity masses, averaged over each edge's carriers at 300 K", "program": "The DFT code and BoltzTraP2 26.3.1", "known_error": "In our tests against HSE06 with spin–orbit coupling, r²SCAN's mean masses were 8% off for the electrons of 12 semiconductors and 13% off for the holes of nine, which were mostly too light."}, "notes": ["A carrier's mass is the harmonic mean over directions.", "The distance to the next band is the least at one k-point, among the states within 0.1 eV of the edge.", "Coordinates of k are in the reciprocal axes of the conventional cell."], "caution": "The crystal's structure or ground state is in some doubt; see the notes after the results.", "structure": {"cell": {"a": 7.915, "b": 19.515, "c": 7.745, "beta": 112.54}, "sites": [["Ba", "4e", 0.2082, 0.1823, 0.0068], ["Ba", "4e", 0.2604, 0.0664, 0.5129], ["Ba", "4e", 0.2633, 0.5597, 0.5092], ["Sn", "4e", 0.2098, 0.6217, 0.0214], ["Sn", "4e", 0.3158, 0.7421, 0.8919], ["P", "4e", 0.0014, 0.553, 0.7528], ["P", "4e", 0.0425, 0.682, 0.2125], ["P", "4e", 0.4933, 0.5647, 0.243], ["P", "4e", 0.4905, 0.2028, 0.7919]], "relaxed_in": "r²SCAN+rVV10", "starting_structure": "a calculated one from the Materials Project"}, "values": {"electron_mass_mₑ": 0.72, "electron_masses_by_direction_mₑ": {"at 10° from [10−1]": 0.43, "at 11° from [101]": 0.7, "along b": 2.4}, "electron_density_of_states_mass_mₑ": 1.4, "effective_density_of_conduction_states_at_300_K_per_cm3": 4.1e+19, "conduction_bottom_at": "near k = (0.5, 0.08, −0.43)", "distance_to_the_next_conduction_band_eV": 0.0, "hole_mass_mₑ": 1.5, "hole_masses_by_direction_mₑ": {"at 18° from a": 1.1, "along b": 1.5, "at 18° from the normal to the ab plane": 2.2}, "hole_density_of_states_mass_mₑ": 1.9, "effective_density_of_valence_states_at_300_K_per_cm3": 6.3e+19, "valence_top_at": "Γ", "distance_to_the_next_valence_band_eV": 0.0}, "ground_state": {"method": "r²SCAN+rVV10", "program": "dft", "energy_above_hull_meV_per_atom": 0, "magnetic_order": "none"}, "notes_on_the_results": {"notes": ["The remaining notes are on the crystal's structure and ground state.", "At its size, the gap in r²SCAN+rVV10 is typically 20 to 40% too narrow, by our tests, and can be under half the real one."]}, "run_times": {"this_property": ["r²SCAN+rVV10 single point with band energies, 7 runs (36 atoms, 10 k-points): from 11 s (bands at 2 k-points) to 2.3 min (bands at 320 k-points) on 16 vCPUs (AMD EPYC), summing to 8.5 min.", "BoltzTraP2, band interpolation and Boltzmann transport (36 atoms, 11 bands, 668 irreducible k-points): 11 s on 4 vCPUs (Intel Xeon).", "Together these used 2.3 vCPU-hours."]}}